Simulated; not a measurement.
{"material": "amorphous SiO₂/largely crystalline HfO₂ with an oxide layer of 75% Tc and 25% Zr", "family": "dipole layers between amorphous silica and largely crystalline hafnia", "design": {"dopant": "Tc", "codopant": "Zr", "share": 25}, "added_cations_1e14_per_cm2": {"Tc": 5.44, "Zr": 1.81}, "method": "Learned potentials made this structure. NEP89 quenched the two films, and PET-MAD relaxed them, and then, with every mass set to 25 u, melted the middle of the stack at 5000 K, held it at 3200 K for 4.5 ps, cooled it to 1400 K in 9 ps and then to 100 K, and relaxed it. r²SCAN at 500 eV (PAW, Γ point, dipole correction) then relaxed it for up to 12 steps, towards 0.12 eV/Å. Atoms tagged 0 stayed where the potentials put them, and those tagged 2 moved as one body. The undoped stacks' and crystalline oxides' values were calculated beforehand in the DFT code, with the same PAW files. A threshold shift is the vacuum step of a blank, which is the same stack with a layer of HfO₂, less this stack's. In trials with Tc alone, no chain of bonds joined the silica to the hafnia in 8 of 11 cells. The shift of such a cell is that of two separate faces with the oxide between them, and not of a bonded gate stack.", "check_against_measurements": "This method missed its check: for six elements, differences between mean shifts were 0.32 V off, where 0.25 was allowed and predicting no change gives 0.44. That supports a large change's direction, and not its size. The other quantities are unchecked. No measured shift was compared for Tc. No measured shift was compared for Zr.", "limits": "There is no silicon channel, gate metal or fixed charge, and the layer was put at the interface by hand. The potentials have no explicit long-range electrostatics. PET-MAD's energies favour large dipoles more than r²SCAN's do, so it probably exaggerates differences between layers. The slab's free faces can set its gap. The melt's height is fixed by an assumed volume for each oxide, which the added thickness mostly repeats.", "note": "This is one small glass. Its step scatters from glass to glass by 0.6 to 1.2 V, depending on the layer, so only the mean of many is a prediction. A state's shares are as the DFT code divides it among the atoms, and another division would give other shares.", "zero_of_the_shifts": "The blank only adds HfO₂ to HfO₂, which should shift nothing, yet its vacuum step lies 0.26 ± 0.05 V from that of the stack with no layer, for an unknown cause. So the zero of these shifts is unsure by about that much, and those from the blank were mostly more negative than the measured ones. This layer's mean shift is negative from the blank and positive from the stack with no layer, so the calculation doesn't show which way it moves a threshold.", "left_out_of_the_mean_because": "the gap was under 0.2 eV", "r2SCAN": {"vacuum_step_hafnia_less_silica_eV": 2.265, "slab_gap_eV": 0.018, "highest_filled_state_shares": {"Si": 0.0, "O": 0.95, "Hf": 0.05, "Tc": 0.01, "Zr": 0.0}, "lowest_empty_state_shares": {"Si": 0.01, "O": 0.49, "Hf": 0.0, "Tc": 0.5, "Zr": 0.0}, "threshold_shift_V": -3.661, "largest_force_left_eV_per_angstrom": 0.12, "dopants": {"Tc": {"effective_coordination_number": 3.86, "oxygen_bond_angstrom": 1.727, "share_of_its_oxygens_on_Si": 0.19, "share_of_its_oxygens_on_Hf": 0.19}, "Zr": {"effective_coordination_number": 5.47, "oxygen_bond_angstrom": 2.094, "share_of_its_oxygens_on_Si": 0.0, "share_of_its_oxygens_on_Hf": 0.75}}, "Si_O_Si_bridges": 45, "oxygens_on_one_Si": 5, "O_O_bonds": 0}, "structure_from_the_learned_potentials": {"cell_angstrom": [10.5, 10.5, 32.0], "elements": "Si O O Si O O O O O O O O O O Si O O O O Si O Si O Si O O O Si O O Si O Si Si O O O O O Si O O Si Si Si Si Si O O O O O O Si Si O O O Si Si Si Si O O O O O O Si Si O O O O Hf O O Hf Hf O O Hf O O O O O Hf Hf O O Hf Hf O O Hf O O O O O Hf O O O Hf Hf Hf O O Hf O O O Hf O O O O O O O O Hf O Hf Hf Hf Hf O O O O O O O O Hf Hf Hf Hf O O O O O O O Tc O Tc O O O O O O Tc O O O O Zr Zr O Tc Tc O Tc O O O O O O O O", "tags": "100111110011010010000000101011011001100100010100000110010011110011111001221221222221111112221121211121212221121212221122112211212111221212221111111111111111111111111111111111111", "positions_angstrom": [[5.786, 5.565, 10.076], [6.033, 1.217, 6.491], [3.886, 8.082, 8.806], [0.731, 4.364, 10.938], [10.362, 4.503, 12.257], [0.11, 9.053, 11.929], [0.009, 0.533, 9.555], [6.42, 4.16, 10.64], [4.447, 2.524, 8.217], [1.002, 2.716, 5.454], [7.641, 4.076, 14.56], [8.427, 2.516, 11.785], [8.086, 0.843, 8.176], [1.324, 8.027, 9.823], [3.244, 1.565, 8.747], [6.092, 9.52, 8.023], [8.269, 6.448, 16.588], [9.304, 9.105, 8.225], [6.905, 5.936, 6.219], [1.547, 9.244, 6.058], [5.449, 5.414, 8.47], [9.769, 4.477, 8.686], [0.288, 3.91, 7.586], [2.596, 6.413, 6.18], [6.63, 1.638, 10.238], [10.462, 9.365, 5.778], [8.286, 10.128, 10.611], [6.982, 0.121, 7.193], [3.597, 5.457, 13.327], [0.513, 2.998, 10.099], [2.14, 1.703, 6.068], [8.045, 5.656, 12.642], [3.093, 5.778, 11.823], [4.805, 9.402, 8.994], [7.857, 9.764, 6.124], [8.617, 3.444, 9.348], [1.862, 6.893, 11.97], [8.753, 5.523, 7.996], [1.642, 5.239, 5.582], [9.557, 1.754, 12.722], [5.622, 3.816, 6.318], [9.032, 7.354, 6.162], [8.516, 5.862, 6.432], [6.605, 0.207, 10.959], [4.952, 2.414, 6.666], [0.94, 1.516, 10.47], [9.152, 8.893, 6.59], [4.192, 6.049, 6.161], [2.104, 0.169, 5.516], [2.278, 7.878, 5.476], [9.487, 4.816, 5.571], [2.544, 1.482, 10.225], [0.475, 1.371, 12.01], [5.515, 5.344, 6.834], [2.284, 7.912, 8.558], [5.497, 9.662, 10.442], [2.138, 6.531, 7.736], [2.01, 1.713, 7.705], [9.106, 10.447, 9.079], [0.629, 7.655, 11.208], [9.069, 9.499, 12.137], [7.548, 3.006, 10.478], [3.814, 0.082, 8.584], [1.738, 9.137, 7.661], [0.203, 5.305, 9.73], [9.644, 7.004, 11.02], [2.321, 4.492, 11.202], [2.442, 3.149, 14.674], [8.134, 6.858, 11.595], [0.465, 4.179, 5.996], [3.65, 2.209, 5.719], [6.955, 6.683, 10.473], [7.364, 10.12, 26.48], [2.116, 3.109, 26.497], [7.779, 8.299, 22.376], [2.116, 10.113, 26.485], [4.56, 6.606, 26.546], [2.322, 8.501, 22.355], [5.988, 3.109, 25.006], [9.804, 3.113, 26.543], [7.364, 3.116, 26.473], [0.743, 10.114, 25.013], [9.805, 6.616, 26.537], [9.536, 6.048, 19.063], [6.279, 10.125, 22.942], [8.156, 0.513, 18.58], [5.766, 2.892, 19.236], [4.969, 3.246, 21.068], [7.596, 4.668, 22.377], [2.116, 6.616, 26.496], [4.56, 3.104, 26.541], [0.746, 3.115, 25.022], [2.351, 4.88, 22.365], [1.332, 1.753, 20.779], [10.129, 4.864, 24.728], [5.146, 10.106, 21.319], [2.152, 8.361, 24.534], [9.171, 1.331, 20.816], [8.766, 9.985, 22.634], [6.57, 1.176, 20.914], [7.4, 8.363, 24.528], [10.344, 6.669, 20.946], [10.127, 8.365, 24.722], [7.965, 3.949, 17.759], [2.155, 4.866, 24.54], [8.658, 8.364, 26.11], [3.408, 1.356, 26.119], [7.831, 1.2, 22.514], [0.906, 6.781, 22.804], [7.402, 4.871, 24.524], [2.424, 1.308, 22.467], [4.559, 10.106, 26.544], [8.738, 6.423, 22.168], [9.805, 10.114, 26.536], [8.655, 1.364, 26.108], [7.399, 1.364, 24.522], [3.472, 3.098, 22.546], [3.495, 6.63, 22.685], [10.128, 1.367, 24.724], [4.872, 1.357, 24.722], [1.129, 10.128, 22.914], [2.344, 2.454, 17.914], [4.878, 4.86, 24.731], [3.408, 8.356, 26.119], [6.216, 3.081, 22.794], [4.969, 6.624, 21.309], [8.656, 4.864, 26.111], [9.616, 10.277, 19.635], [5.99, 10.11, 25.011], [3.653, 10.148, 22.713], [1.757, 7.274, 20.515], [3.51, 9.687, 18.536], [2.152, 1.369, 24.534], [4.876, 8.358, 24.728], [8.866, 3.02, 22.824], [7.365, 6.615, 26.49], [6.41, 8.416, 20.946], [0.746, 6.614, 25.019], [5.994, 6.61, 25.016], [3.411, 4.857, 26.124], [10.26, 3.046, 21.28], [1.851, 9.608, 20.405], [0.753, 4.8, 21.0], [10.495, 2.101, 16.308], [9.737, 2.725, 13.973], [3.894, 1.248, 20.706], [6.741, 6.276, 18.79], [4.795, 2.815, 13.289], [5.447, 9.566, 13.711], [6.261, 6.649, 22.904], [2.686, 8.188, 19.12], [1.007, 3.09, 22.932], [4.12, 10.425, 14.27], [4.404, 5.99, 10.864], [0.796, 4.602, 16.994], [3.96, 8.435, 20.944], [4.895, 8.173, 12.936], [8.129, 5.666, 18.067], [8.993, 0.262, 13.108], [3.724, 4.905, 20.831], [4.773, 4.207, 15.654], [6.155, 4.952, 21.028], [2.335, 0.795, 19.26], [7.616, 2.337, 19.309], [0.582, 0.3, 18.454], [3.907, 3.869, 14.263], [0.704, 3.006, 17.518], [3.88, 6.993, 18.884], [9.057, 4.496, 13.769], [8.006, 8.314, 12.403], [1.5, 7.946, 17.959], [9.411, 8.451, 20.531], [9.931, 5.43, 14.813], [6.422, 0.208, 12.545], [6.409, 9.139, 15.012], [10.192, 2.971, 18.943], [8.418, 3.867, 20.578]]}, "structure_after_r2SCAN": {"cell_angstrom": [10.5, 10.5, 32.0], "elements": "Si O O Si O O O O O O O O O O Si O O O O Si O Si O Si O O O Si O O Si O Si Si O O O O O Si O O Si Si Si Si Si O O O O O O Si Si O O O Si Si Si Si O O O O O O Si Si O O O O Hf O O Hf Hf O O Hf O O O O O Hf Hf O O Hf Hf O O Hf O O O O O Hf O O O Hf Hf Hf O O Hf O O O Hf O O O O O O O O Hf O Hf Hf Hf Hf O O O O O O O O Hf Hf Hf Hf O O O O O O O Tc O Tc O O O O O O Tc O O O O Zr Zr O Tc Tc O Tc O O O O O O O O", "tags": "100111110011010010000000101011011001100100010100000110010011110011111001221221222221111112221121211121212221121212221122112211212111221212221111111111111111111111111111111111111", "positions_angstrom": [[5.832, 5.58, 10.086], [6.033, 1.217, 6.491], [3.886, 8.082, 8.806], [0.762, 4.39, 10.933], [10.46, 4.503, 12.275], [0.134, 9.094, 11.909], [-0.005, 0.559, 9.566], [6.438, 4.157, 10.615], [4.447, 2.524, 8.217], [1.002, 2.716, 5.454], [7.785, 4.267, 14.772], [8.468, 2.526, 11.769], [8.086, 0.843, 8.176], [1.326, 8.032, 9.816], [3.244, 1.565, 8.747], [6.092, 9.52, 8.023], [8.475, 6.12, 16.981], [9.304, 9.105, 8.225], [6.905, 5.936, 6.219], [1.547, 9.244, 6.058], [5.449, 5.414, 8.47], [9.769, 4.477, 8.686], [0.288, 3.91, 7.586], [2.596, 6.413, 6.18], [6.648, 1.644, 10.23], [10.462, 9.365, 5.778], [8.279, 10.13, 10.605], [6.982, 0.121, 7.193], [3.629, 5.483, 13.305], [0.556, 3.023, 10.074], [2.14, 1.703, 6.068], [8.063, 5.654, 12.686], [3.131, 5.813, 11.807], [4.805, 9.402, 8.994], [7.857, 9.764, 6.124], [8.631, 3.432, 9.331], [1.925, 6.951, 11.961], [8.753, 5.523, 7.996], [1.642, 5.239, 5.582], [9.572, 1.804, 12.776], [5.622, 3.816, 6.318], [9.032, 7.354, 6.162], [8.516, 5.862, 6.432], [6.608, 0.222, 10.971], [4.952, 2.414, 6.666], [0.934, 1.542, 10.491], [9.152, 8.893, 6.59], [4.192, 6.049, 6.161], [2.104, 0.169, 5.516], [2.278, 7.878, 5.476], [9.487, 4.816, 5.571], [2.542, 1.48, 10.219], [0.485, 1.421, 12.026], [5.515, 5.344, 6.834], [2.284, 7.912, 8.558], [5.5, 9.676, 10.438], [2.138, 6.531, 7.736], [2.01, 1.713, 7.705], [9.102, 10.45, 9.094], [0.658, 7.68, 11.228], [9.093, 9.517, 12.16], [7.574, 3.007, 10.49], [3.814, 0.082, 8.584], [1.738, 9.137, 7.661], [0.186, 5.315, 9.719], [9.686, 7.009, 11.066], [2.364, 4.566, 11.112], [2.534, 3.085, 14.532], [8.174, 6.848, 11.647], [0.465, 4.179, 5.996], [3.65, 2.209, 5.719], [7.018, 6.676, 10.477], [7.406, 9.836, 26.927], [2.158, 2.825, 26.945], [7.792, 7.988, 22.808], [2.158, 9.83, 26.933], [4.601, 6.322, 26.994], [2.357, 8.205, 22.816], [6.03, 2.826, 25.453], [9.845, 2.829, 26.991], [7.405, 2.833, 26.921], [0.785, 9.831, 25.461], [9.847, 6.333, 26.985], [9.628, 5.724, 19.49], [6.316, 9.846, 23.38], [8.132, 0.197, 19.039], [5.78, 2.615, 19.662], [5.002, 2.956, 21.514], [7.619, 4.394, 22.82], [2.158, 6.333, 26.943], [4.601, 2.82, 26.989], [0.787, 2.832, 25.47], [2.381, 4.59, 22.813], [1.356, 1.465, 21.199], [10.17, 4.58, 25.175], [5.164, 9.841, 21.77], [2.194, 8.078, 24.981], [9.183, 1.039, 21.254], [8.774, 9.709, 23.066], [6.569, 0.932, 21.37], [7.442, 8.08, 24.976], [10.378, 6.377, 21.404], [10.169, 8.082, 25.169], [7.992, 3.658, 18.182], [2.197, 4.583, 24.988], [8.7, 8.081, 26.558], [3.45, 1.073, 26.566], [7.847, 0.956, 22.961], [0.939, 6.508, 23.245], [7.444, 4.588, 24.972], [2.453, 1.058, 22.91], [4.601, 9.823, 26.991], [8.78, 6.118, 22.614], [9.847, 9.831, 26.984], [8.697, 1.08, 26.555], [7.441, 1.081, 24.969], [3.526, 2.81, 23.006], [3.527, 6.334, 23.12], [10.169, 1.084, 25.171], [4.914, 1.074, 25.17], [1.151, 9.846, 23.342], [2.255, 1.965, 18.144], [4.919, 4.577, 25.178], [3.45, 8.072, 26.567], [6.267, 2.793, 23.235], [4.979, 6.334, 21.722], [8.697, 4.58, 26.558], [9.586, 9.971, 20.092], [6.031, 9.826, 25.459], [3.68, 9.895, 23.184], [1.806, 6.963, 20.962], [3.585, 9.393, 19.019], [2.194, 1.085, 24.981], [4.918, 8.074, 25.176], [8.911, 2.755, 23.257], [7.407, 6.332, 26.937], [6.428, 8.148, 21.376], [0.788, 6.331, 25.466], [6.036, 6.327, 25.464], [3.453, 4.574, 26.571], [10.289, 2.755, 21.71], [1.859, 9.289, 20.806], [0.767, 4.51, 21.454], [10.312, 1.52, 16.638], [9.714, 2.744, 14.044], [3.894, 0.959, 21.133], [6.861, 6.045, 19.148], [5.002, 2.934, 13.341], [5.515, 9.838, 13.928], [6.308, 6.375, 23.33], [2.784, 7.864, 19.61], [1.046, 2.788, 23.36], [4.276, 10.781, 14.537], [4.462, 6.036, 10.865], [0.687, 4.007, 17.136], [3.971, 8.18, 21.442], [4.866, 8.433, 13.268], [8.238, 5.37, 18.467], [9.008, 0.292, 13.102], [3.733, 4.594, 21.278], [4.689, 4.293, 15.717], [6.179, 4.673, 21.458], [2.339, 0.468, 19.696], [7.622, 2.052, 19.738], [0.542, 0.02, 18.909], [3.971, 3.907, 14.264], [0.581, 2.46, 17.797], [4.047, 6.689, 19.498], [9.183, 4.598, 13.879], [8.036, 8.328, 12.41], [1.699, 7.56, 18.367], [9.412, 8.139, 20.998], [10.106, 5.578, 14.822], [6.424, 0.28, 12.549], [6.582, 9.457, 15.15], [10.171, 2.61, 19.278], [8.434, 3.564, 20.999]]}, "run_times": ["melt and quench of 2 cells with the learned potential PET-MAD, 64 runs (177 atoms): 2,389 to 5,946 s each on 4 vCPUs (AMD EPYC, Intel Xeon).", "r²SCAN relaxation, 128 runs (177 atoms): 175 to 1,146 s each on 16 vCPUs (AMD EPYC, Intel Xeon).", "HSE06 single point, 2 runs (177 atoms): 829 to 1,433 s each on 16 vCPUs (AMD EPYC, Intel Xeon)."]}